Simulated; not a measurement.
{"formula": "LiSrAlF6", "space_group": "P-31c", "property": "the elastic constants, and the bulk, shear and Young's moduli", "method": {"name": "small strains, starting from the crystal as relaxed in r²SCAN", "program": "VASP 6.6.1", "run_in": "r²SCAN", "as_run": ["VASP strained the relaxed crystal, in r²SCAN."], "in_general": "The cell is strained slightly along each independent direction, its atoms are relaxed, and the elastic constants are read from the stresses, in the ground state's own method and magnetic order. The moduli are Hill's means for a dense polycrystal at 0 K. They say how a perfect crystal gives at first, and nothing of when it yields or breaks. Our DFT code, VASP or ABINIT gives the forces and stresses, and our own scripts fit the constants to them. Outside our DFT code they also relax the atoms, and they correct VASP's stress for its cutoff."}, "notes": ["VASP strained the relaxed crystal, in r²SCAN."], "caution": "Some of these results are doubtful; see the notes after them.", "structure": {"cell": {"a": 5.059, "c": 10.291}, "sites": [["Li", "2c", "1/3", "2/3", 0.25], ["Sr", "2b", 0, 0, 0], ["Al", "2d", "2/3", "1/3", 0.25], ["F", "12i", 0.0289, 0.3863, 0.6491]], "relaxed_in": "r²SCAN", "starting_structure": "a calculated one from the Materials Project"}, "values": {"bulk_modulus_in_GPa": null, "shear_modulus_in_GPa": null, "Young's_modulus_in_GPa": null}, "notes_on_the_results": {"notes": ["Stiffness: no reliable result. Two cells with opposite strains lie on average 0.09 meV per atom lower than they would if their stress were linear in the strain, so the stresses give no reliable elastic constants. That happens where the atoms are about to shift off their places, and any strain of that kind tips them.", "A linear fit to the stresses all the same gives, in GPa, C₁₁ = 108, C₁₂ = 40.5, C₁₃ = 48.6, C₃₃ = 105, C₄₄ = 45.6, C₁₅ = 22.1 (atoms relaxed under strains of about 1%, x along a and y in the plane of a and b). Hill's mean of those gives a bulk modulus of 66.2 GPa and a shear modulus of 31.9 GPa. These numbers may be far off, and don't count as results."]}, "run_times": {"this_calculation": ["The learned potential PET-OMat, finite-difference Hessian to precondition DFT's relaxation, 5 runs (18 atoms): 12 to 13 s each on 4 vCPUs (AMD EPYC), summing to 64 s.", "VASP, r²SCAN relaxation in a fixed cell for the elastic constants, 5 runs (18 atoms, 108 k-points): from 1.7 min (1 step) to 27 min (5 steps) on 16 vCPUs, summing to 73 min.", "Together these used 20 vCPU-hours."]}}